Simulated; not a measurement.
{"formula": "BaIrO3", "space_group": "P6_3mc", "property": "magnetic ground state among collinear orders", "method": {"name": "r²SCAN", "program": "dft", "known_error": "On oxides and halides that come out as metals without a U in our tests, it told rightly whether a magnet has a net moment or is an antiferromagnet in 25 of 44, and gave moments to 32 of 38 that have no magnetic order. Its competing phases and elements may have used one too. Put on one zero, their energies agreed within 0.13 meV per atom in nine of ten, but about one magnetic run in fifty ended in another state."}, "notes": ["The values leave out spin–orbit coupling."], "caution": "Some of these results are doubtful; see the notes after them.", "values": {"magnetic_order": "none", "kind_of_order_is_decided_in_this_method": true, "net_moment_μB_per_formula_unit": 0.0}, "measured": ["Measured on BaIrO3 (C2/m): net moment 0.006 μB/atom (a weak ferromagnet's, saturated only at 20 T, at 5 K).", "Measured on BaIrO3 (9R, C2/m): saturation moment per atom 0.006 μB (single crystal, weak ferromagnetism, approximate, below Tc).", "Measured on BaIrO3 (9-layer polytype, C2/m): saturation moment per atom 0.006 μB (5 K, magnetisation)."], "structure": {"cell": {"a": 5.777, "c": 5.099}, "sites": [["Ba", "2b", "1/3", "2/3", 0], ["Ir", "2a", 0, 0, 0.1905], ["O", "6c", 0.1573, 0.8427, 0.4395]], "relaxed_in": "r²SCAN", "starting_structure": "a calculated one from the Alexandria database"}, "ground_state": {"method": "r²SCAN", "program": "dft", "energy_above_hull_meV_per_atom": 10}, "notes_on_the_results": {"notes": ["The crystal lies 10 meV per atom above another structure of this formula, one from our own calculations in space group Pnma.", "No lower state came from starting with parallel or opposed spins. The first, coarse run had moments, which died in the relaxation."]}}